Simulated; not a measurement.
{"material": "β-Al₀.₂₅Ga₁.₇₅O₃/β-Al₀.₂₅In₀.₂₅Ga₁.₅O₃ on β-Al₁.₅In₀.₅O₃(010)", "family": "junctions of β-Ga₂O₃'s alloys", "design": {"substrate": "beta-Al1.5In0.5O3", "face": "010", "first": "beta-Al0.25Ga1.75O3", "second": "beta-Al0.25In0.25Ga1.5O3"}, "junction": "β-Al₀.₂₅Ga₁.₇₅O₃/β-Al₀.₂₅In₀.₂₅Ga₁.₅O₃ on β-Al₁.₅In₀.₅O₃(010)", "structure": "β-gallia", "substrate": "β-Al₁.₅In₀.₅O₃", "face": "(010)", "method": {"program": "dft", "version": "0.2.0 for most permittivities and relaxations of superlattices", "settings": "PAW at 520 eV. Each layer is relaxed in r²SCAN as a strained bulk crystal. Its band edges are those of a dielectric-dependent hybrid, which is PBE0 with its share of exact exchange set once to the inverse of the layer's electronic permittivity in r²SCAN. r²SCAN adds the shifts from a finer k-mesh and from spin–orbit coupling. The potentials at the atoms of an r²SCAN superlattice line up the two layers, whose middles are held while the interfaces relax, and the barriers are the mean of its two interfaces'."}, "check_against_measurements": {"summary": "The barrier for electrons was compared with 10 measured junctions of β-(Al,Ga)₂O₃ on β-Ga₂O₃ (Bhuiyan et al., 2020, 2021 and 2023; Wakabayashi et al., 2018), each a valence offset from photoemission plus measured gaps, with up to 52% Al, which was rounded to eighths. Its mean error was 0.07 eV in a value and 0.12 eV in a change between two junctions, but nine of the ten come from one laboratory and are uncertain by 0.15 to 0.2 eV, and four are on (100), which isn't offered here since its calculated value depends by up to 0.2 eV on where the alloy's cell is cut. The barrier for holes, on which the type of alignment rests, failed its check, and the face's effect, alloys with In or more Al, other substrates and the gaps are unchecked.", "properties": {"barrier for electrons": {"bar": "met", "least_change_taken_as_resolved": "0.2 eV"}}, "failed": {"barrier for holes": "an error in a change of 0.133 eV, against a bar of 0.06 and 0.125 for predicting no change"}}, "warnings": "An alloy is one small ordered cell, the interfaces are undoped, and the atoms don't vibrate. Whether a layer could be grown, or would relax its strain, separate or take another structure, is untested.", "definitions": "The barrier for electrons is the second layer's conduction edge less the first's, and that for holes is the first's valence edge less the second's. Of the four methods, the last is the result, and the only one that the check against measurements speaks of. The substrate only sets the lattice in the plane. Strain is positive under tension, against a lattice that in an alloy is interpolated linearly between calculated ones.", "barriers_from_the_first_layer_into_the_second_eV": {"r²SCAN": {"electrons": -0.221, "holes": 0.003}, "HSE06": {"electrons": -0.235, "holes": -0.003}, "dielectric-dependent hybrid": {"electrons": -0.245, "holes": -0.018}, "that hybrid with spin–orbit coupling": {"electrons": -0.245, "holes": -0.018}}, "calculated_alignment": "between straddling and staggered, as one barrier is under 0.1 eV", "layers": [{"material": "β-Al₀.₂₅Ga₁.₇₅O₃", "is_an_ordered_model_of_an_alloy": true, "strains_along_the_cell_vectors_in_the_plane_percent": [-0.22, 0.7], "principal_strains_in_the_plane_percent": [-0.47, 1.29], "strain_along_the_growth_percent": -0.51, "mean_bonds_A": {"Al–O": 1.945, "Ga–O": 1.996, "Ga–O in tetrahedra": 1.845}, "electronic_permittivity_r2scan": 3.67, "share_of_exact_exchange": 0.273, "orbitals_of_the_edges_r2scan": {"valence": {"O 2p": 0.984, "Ga 4p": 0.006, "Ga 3d": 0.006}, "conduction": {"O 2s": 0.313, "O 2p": 0.027, "Al 3s": 0.039, "Ga 4s": 0.607, "Ga 4p": 0.013}}, "gap_eV": {"r²SCAN": 3.17, "HSE06": 4.31, "dielectric-dependent hybrid": 5.268, "that hybrid with spin–orbit coupling": 5.269}, "structure_before_relaxing_A": {"symbols": ["O", "O", "O", "O", "O", "O", "O", "O", "O", "O", "O", "O", "Al", "Ga", "Ga", "Ga", "Ga", "Ga", "Ga", "Ga"], "cell": [[5.772, 0.0, 0.0], [-2.766416, 11.967415, 0.0], [0.0, 0.0, 3.015638]], "positions": [[0.178461, 1.974624, 0.0], [2.771046, 2.070363, 0.0], [0.111262, 5.935838, 0.0], [2.894322, 6.031577, 0.0], [0.234538, 9.897053, 0.0], [2.827123, 9.992792, 0.0], [4.27753, 0.04787, 1.507819], [1.617746, 3.913345, 1.507819], [4.210331, 4.009084, 1.507819], [-1.204747, 7.958331, 1.507819], [1.387838, 8.054071, 1.507819], [-1.271946, 11.919546, 1.507819], [3.019011, 4.068921, 0.0], [-0.013426, 7.898494, 0.0], [1.369781, 1.914786, 1.507819], [1.635803, 10.052629, 1.507819], [4.339763, 1.077067, 0.0], [-1.334178, 10.890348, 0.0], [0.04903, 4.90664, 1.507819], [2.956555, 7.060775, 1.507819]]}, "structure_after_relaxing_A": {"symbols": ["O", "O", "O", "O", "O", "O", "O", "O", "O", "O", "O", "O", "Al", "Ga", "Ga", "Ga", "Ga", "Ga", "Ga", "Ga"], "cell": [[5.772, 0.0, 0.0], [-2.766416, 11.967415, 0.0], [0.0, 0.0, 3.007616]], "positions": [[0.179728, 2.002555, -0.0], [2.803406, 2.14393, -0.0], [0.095292, 5.92413, 0.0], [2.89452, 5.94621, -0.0], [0.227557, 9.883547, 0.0], [2.841294, 10.014747, -0.0], [4.288163, 0.050136, 1.503808], [1.648033, 3.930368, 1.503808], [4.15909, 4.039088, 1.503808], [-1.230665, 7.920906, 1.503808], [1.396551, 8.04075, 1.503808], [-1.265082, 11.960504, 1.503808], [3.003268, 4.079253, 0.0], [-0.011663, 7.862729, -0.0], [1.400625, 1.935512, 1.503808], [1.628223, 10.059281, 1.503808], [4.352861, 1.100045, -0.0], [-1.331431, 10.908007, -0.0], [0.025206, 4.872169, 1.503808], [2.950863, 7.000287, 1.503808]]}}, {"material": "β-Al₀.₂₅In₀.₂₅Ga₁.₅O₃", "is_an_ordered_model_of_an_alloy": true, "strains_along_the_cell_vectors_in_the_plane_percent": [-1.13, -0.78], "principal_strains_in_the_plane_percent": [-1.24, -0.54], "strain_along_the_growth_percent": 0.41, "mean_bonds_A": {"In–O": 2.131, "Ga–O": 2.002, "Al–O": 1.947, "Ga–O in tetrahedra": 1.841}, "electronic_permittivity_r2scan": 3.69, "share_of_exact_exchange": 0.271, "orbitals_of_the_edges_r2scan": {"valence": {"O 2p": 0.985, "Ga 3d": 0.011}, "conduction": {"O 2s": 0.306, "O 2p": 0.038, "In 5s": 0.12, "Ga 4s": 0.486, "Ga 4p": 0.01, "Al 3s": 0.038}}, "gap_eV": {"r²SCAN": 2.952, "HSE06": 4.072, "dielectric-dependent hybrid": 5.004, "that hybrid with spin–orbit coupling": 5.005}, "structure_before_relaxing_A": {"symbols": ["O", "O", "O", "O", "O", "O", "O", "O", "O", "O", "O", "O", "In", "Ga", "Ga", "Al", "Ga", "Ga", "Ga", "Ga"], "cell": [[5.772, 0.0, 0.0], [-2.766416, 11.967415, 0.0], [0.0, 0.0, 3.086487]], "positions": [[0.178461, 1.974624, 0.0], [2.771046, 2.070363, 0.0], [0.111262, 5.935838, 0.0], [2.894322, 6.031577, 0.0], [0.234538, 9.897053, 0.0], [2.827123, 9.992792, 0.0], [4.27753, 0.04787, 1.543244], [1.617746, 3.913345, 1.543244], [4.210331, 4.009084, 1.543244], [-1.204747, 7.958331, 1.543244], [1.387838, 8.054071, 1.543244], [-1.271946, 11.919546, 1.543244], [3.019011, 4.068921, 0.0], [-0.013426, 7.898494, 0.0], [1.369781, 1.914786, 1.543244], [1.635803, 10.052629, 1.543244], [4.339763, 1.077067, 0.0], [-1.334178, 10.890348, 0.0], [0.04903, 4.90664, 1.543244], [2.956555, 7.060775, 1.543244]]}, "structure_after_relaxing_A": {"symbols": ["O", "O", "O", "O", "O", "O", "O", "O", "O", "O", "O", "O", "In", "Ga", "Ga", "Al", "Ga", "Ga", "Ga", "Ga"], "cell": [[5.772, 0.0, 0.0], [-2.766416, 11.967415, 0.0], [0.0, 0.0, 3.082622]], "positions": [[0.111792, 1.83179, 0.0], [2.704933, 1.911235, 0.0], [0.178186, 6.034548, -0.0], [2.955095, 6.214567, -0.0], [0.267901, 9.933822, -0.0], [2.762868, 10.001197, 0.0], [4.263059, -0.071672, 1.541311], [1.51608, 3.839266, 1.541311], [4.388264, 4.003442, 1.541311], [-1.148727, 8.047197, 1.541311], [1.41613, 8.174934, 1.541311], [-1.32571, 11.837981, 1.541311], [3.014321, 4.076868, 0.0], [0.037751, 7.971563, -0.0], [1.286991, 1.794256, 1.541311], [1.618131, 10.065488, 1.541311], [4.284586, 0.932872, 0.0], [-1.372391, 10.835521, 0.0], [0.096041, 5.022898, 1.541311], [3.00054, 7.216383, 1.541311]]}}], "superlattice": {"thicknesses_A": {"β-Al₀.₂₅Ga₁.₇₅O₃": 10.5, "β-Al₀.₂₅In₀.₂₅Ga₁.₅O₃": 10.8}, "atoms_held": [2, 5, 9, 12, 16, 19, 22, 25, 29, 32, 36, 39, 44, 47, 50, 53, 58, 61, 64, 67, 71, 74, 78, 81, 85, 88, 93, 96, 100, 103, 107, 110, 113, 116, 121, 124, 127, 130, 135, 138], "structure_before_relaxing_A": {"symbols": ["O", "O", "O", "O", "O", "O", "O", "O", "O", "O", "O", "O", "O", "O", "O", "O", "O", "O", "O", "O", "O", "O", "O", "O", "O", "O", "O", "O", "O", "O", "O", "O", "O", "O", "O", "O", "O", "O", "O", "O", "O", "O", "Al", "Al", "Al", "Al", "Ga", "Ga", "Ga", "Ga", "Ga", "Ga", "Ga", "Ga", "Ga", "Ga", "Ga", "Ga", "Ga", "Ga", "Ga", "Ga", "Ga", "Ga", "Ga", "Ga", "Ga", "Ga", "Ga", "Ga", "O", "O", "O", "O", "O", "O", "O", "O", "O", "O", "O", "O", "O", "O", "O", "O", "O", "O", "O", "O", "O", "O", "O", "O", "O", "O", "O", "O", "O", "O", "O", "O", "O", "O", "O", "O", "O", "O", "O", "O", "O", "O", "In", "In", "In", "Ga", "Ga", "Ga", "Ga", "Ga", "Ga", "Ga", "Ga", "Al", "Al", "Al", "Ga", "Ga", "Ga", "Ga", "Ga", "Ga", "Ga", "Ga", "Ga", "Ga", "Ga", "Ga", "Ga", "Ga"], "cell": [[5.772, 0.0, 0.0], [-2.766416, 11.967415, 0.0], [0.0, 0.0, 21.315833]], "positions": [[0.179728, 2.002555, 0.0], [0.179728, 2.002555, 3.007616], [0.179728, 2.002555, 6.015232], [0.179728, 2.002555, 9.022848], [2.803406, 2.14393, 3.007616], [2.803406, 2.14393, 6.015232], [2.803406, 2.14393, 9.022848], [0.095292, 5.92413, 0.0], [0.095292, 5.92413, 3.007616], [0.095292, 5.92413, 6.015232], [0.095292, 5.92413, 9.022848], [2.89452, 5.94621, 3.007616], [2.89452, 5.94621, 6.015232], [2.89452, 5.94621, 9.022848], [0.227557, 9.883547, 0.0], [0.227557, 9.883547, 3.007616], [0.227557, 9.883547, 6.015232], [0.227557, 9.883547, 9.022848], [2.841294, 10.014747, 3.007616], [2.841294, 10.014747, 6.015232], [2.841294, 10.014747, 9.022848], [4.288163, 0.050136, 1.503808], [4.288163, 0.050136, 4.511424], [4.288163, 0.050136, 7.51904], [1.648033, 3.930368, 1.503808], [1.648033, 3.930368, 4.511424], [1.648033, 3.930368, 7.51904], [1.648033, 3.930368, 10.526656], [4.15909, 4.039088, 1.503808], [4.15909, 4.039088, 4.511424], [4.15909, 4.039088, 7.51904], [-1.230665, 7.920906, 1.503808], [-1.230665, 7.920906, 4.511424], [-1.230665, 7.920906, 7.51904], [-1.230665, 7.920906, 10.526656], [1.396551, 8.04075, 1.503808], [1.396551, 8.04075, 4.511424], [1.396551, 8.04075, 7.51904], [-1.265082, 11.960504, 1.503808], [-1.265082, 11.960504, 4.511424], [-1.265082, 11.960504, 7.51904], [-1.265082, 11.960504, 10.526656], [3.003268, 4.079253, 0.0], [3.003268, 4.079253, 3.007616], [3.003268, 4.079253, 6.015232], [3.003268, 4.079253, 9.022848], [-0.011663, 7.862729, 3.007616], [-0.011663, 7.862729, 6.015232], [-0.011663, 7.862729, 9.022848], [1.400625, 1.935512, 1.503808], [1.400625, 1.935512, 4.511424], [1.400625, 1.935512, 7.51904], [1.628223, 10.059281, 1.503808], [1.628223, 10.059281, 4.511424], [1.628223, 10.059281, 7.51904], [1.628223, 10.059281, 10.526656], [4.352861, 1.100045, 0.0], [4.352861, 1.100045, 3.007616], [4.352861, 1.100045, 6.015232], [4.352861, 1.100045, 9.022848], [-1.331431, 10.908007, 3.007616], [-1.331431, 10.908007, 6.015232], [-1.331431, 10.908007, 9.022848], [0.025206, 4.872169, 1.503808], [0.025206, 4.872169, 4.511424], [0.025206, 4.872169, 7.51904], [2.950863, 7.000287, 1.503808], [2.950863, 7.000287, 4.511424], [2.950863, 7.000287, 7.51904], [2.950863, 7.000287, 10.526656], [0.111792, 1.83179, 12.067967], [0.111792, 1.83179, 15.150589], [0.111792, 1.83179, 18.233211], [2.704933, 1.911235, 12.067967], [2.704933, 1.911235, 15.150589], [2.704933, 1.911235, 18.233211], [2.704933, 1.911235, 0.0], [0.178186, 6.034548, 12.067967], [0.178186, 6.034548, 15.150589], [0.178186, 6.034548, 18.233211], [2.955095, 6.214567, 12.067967], [2.955095, 6.214567, 15.150589], [2.955095, 6.214567, 18.233211], [2.955095, 6.214567, 0.0], [0.267901, 9.933822, 12.067967], [0.267901, 9.933822, 15.150589], [0.267901, 9.933822, 18.233211], [2.762868, 10.001197, 12.067967], [2.762868, 10.001197, 15.150589], [2.762868, 10.001197, 18.233211], [2.762868, 10.001197, 0.0], [1.496643, 11.895743, 10.526656], [1.496643, 11.895743, 13.609278], [1.496643, 11.895743, 16.6919], [1.496643, 11.895743, 19.774522], [1.51608, 3.839266, 13.609278], [1.51608, 3.839266, 16.6919], [1.51608, 3.839266, 19.774522], [4.388264, 4.003442, 10.526656], [4.388264, 4.003442, 13.609278], [4.388264, 4.003442, 16.6919], [4.388264, 4.003442, 19.774522], [-1.148727, 8.047197, 13.609278], [-1.148727, 8.047197, 16.6919], [-1.148727, 8.047197, 19.774522], [1.41613, 8.174934, 10.526656], [1.41613, 8.174934, 13.609278], [1.41613, 8.174934, 16.6919], [1.41613, 8.174934, 19.774522], [-1.32571, 11.837981, 13.609278], [-1.32571, 11.837981, 16.6919], [-1.32571, 11.837981, 19.774522], [3.014321, 4.076868, 12.067967], [3.014321, 4.076868, 15.150589], [3.014321, 4.076868, 18.233211], [0.037751, 7.971563, 12.067967], [0.037751, 7.971563, 15.150589], [0.037751, 7.971563, 18.233211], [0.037751, 7.971563, 0.0], [1.286991, 1.794256, 10.526656], [1.286991, 1.794256, 13.609278], [1.286991, 1.794256, 16.6919], [1.286991, 1.794256, 19.774522], [1.618131, 10.065488, 13.609278], [1.618131, 10.065488, 16.6919], [1.618131, 10.065488, 19.774522], [4.284586, 0.932872, 12.067967], [4.284586, 0.932872, 15.150589], [4.284586, 0.932872, 18.233211], [-1.372391, 10.835521, 12.067967], [-1.372391, 10.835521, 15.150589], [-1.372391, 10.835521, 18.233211], [-1.372391, 10.835521, 0.0], [0.096041, 5.022898, 10.526656], [0.096041, 5.022898, 13.609278], [0.096041, 5.022898, 16.6919], [0.096041, 5.022898, 19.774522], [3.00054, 7.216383, 13.609278], [3.00054, 7.216383, 16.6919], [3.00054, 7.216383, 19.774522]]}, "structure_after_relaxing_A": {"symbols": ["O", "O", "O", "O", "O", "O", "O", "O", "O", "O", "O", "O", "O", "O", "O", "O", "O", "O", "O", "O", "O", "O", "O", "O", "O", "O", "O", "O", "O", "O", "O", "O", "O", "O", "O", "O", "O", "O", "O", "O", "O", "O", "Al", "Al", "Al", "Al", "Ga", "Ga", "Ga", "Ga", "Ga", "Ga", "Ga", "Ga", "Ga", "Ga", "Ga", "Ga", "Ga", "Ga", "Ga", "Ga", "Ga", "Ga", "Ga", "Ga", "Ga", "Ga", "Ga", "Ga", "O", "O", "O", "O", "O", "O", "O", "O", "O", "O", "O", "O", "O", "O", "O", "O", "O", "O", "O", "O", "O", "O", "O", "O", "O", "O", "O", "O", "O", "O", "O", "O", "O", "O", "O", "O", "O", "O", "O", "O", "O", "O", "In", "In", "In", "Ga", "Ga", "Ga", "Ga", "Ga", "Ga", "Ga", "Ga", "Al", "Al", "Al", "Ga", "Ga", "Ga", "Ga", "Ga", "Ga", "Ga", "Ga", "Ga", "Ga", "Ga", "Ga", "Ga", "Ga"], "cell": [[5.772, 0.0, 0.0], [-2.766416, 11.967415, 0.0], [0.0, 0.0, 21.315833]], "positions": [[0.170295, 1.911903, -0.026165], [0.186304, 1.982503, 2.991258], [0.179728, 2.002555, 6.015232], [0.181557, 1.927796, 9.025392], [2.803595, 2.138876, 2.995784], [2.803406, 2.14393, 6.015232], [2.795307, 2.115855, 9.015819], [0.124007, 5.986458, 0.007329], [0.095247, 5.932832, 3.006815], [0.095292, 5.92413, 6.015232], [0.121356, 5.983087, 8.997095], [2.888329, 5.955241, 2.995919], [2.89452, 5.94621, 6.015232], [2.901472, 5.973763, 9.049798], [0.242171, 9.899624, -0.072747], [0.228194, 9.880752, 2.999359], [0.227557, 9.883547, 6.015232], [0.232529, 9.891425, 9.022651], [2.837195, 10.017798, 2.99212], [2.841294, 10.014747, 6.015232], [2.836035, 9.991688, 9.044184], [4.279136, 0.032483, 1.488552], [4.288163, 0.050136, 4.511424], [4.287647, 0.04182, 7.515356], [1.640381, 3.926952, 1.494089], [1.648033, 3.930368, 4.511424], [1.646657, 3.931189, 7.511809], [1.594033, 3.886349, 10.397876], [4.156598, 4.063087, 1.525227], [4.15909, 4.039088, 4.511424], [4.162433, 4.049526, 7.48776], [-1.233792, 7.944048, 1.487226], [-1.230665, 7.920906, 4.511424], [-1.236301, 7.933965, 7.515633], [-1.196836, 7.984048, 10.54348], [1.402055, 8.059801, 1.485042], [1.396551, 8.04075, 4.511424], [1.39947, 8.049437, 7.513586], [-1.271658, 11.922199, 1.47219], [-1.265082, 11.960504, 4.511424], [-1.265436, 11.941517, 7.527832], [-1.297987, 11.891066, 10.566716], [2.996156, 4.0719, 0.047318], [3.001133, 4.07926, 3.015979], [3.003268, 4.079253, 6.015232], [2.996399, 4.071065, 8.95667], [-0.014214, 7.875368, 3.002258], [-0.011663, 7.862729, 6.015232], [-0.006172, 7.906691, 9.013888], [1.395814, 1.902297, 1.476141], [1.400625, 1.935512, 4.511424], [1.398811, 1.911512, 7.52585], [1.641488, 10.06006, 1.465393], [1.628223, 10.059281, 4.511424], [1.631163, 10.061932, 7.523754], [1.63908, 10.060026, 10.573785], [4.32599, 1.044515, -0.045868], [4.352176, 1.087092, 2.993053], [4.352861, 1.100045, 6.015232], [4.335172, 1.073316, 9.033922], [-1.330333, 10.904879, 3.000443], [-1.331431, 10.908007, 6.015232], [-1.339585, 10.887893, 9.034156], [0.025794, 4.894308, 1.493438], [0.025206, 4.872169, 4.511424], [0.026485, 4.885299, 7.521538], [2.953096, 7.005936, 1.484457], [2.950863, 7.000287, 4.511424], [2.949992, 7.005111, 7.520765], [2.974789, 7.095193, 10.520498], [0.127989, 1.906154, 12.071328], [0.111792, 1.83179, 15.150589], [0.113788, 1.885446, 18.240121], [2.721812, 1.93825, 12.075875], [2.704933, 1.911235, 15.150589], [2.719038, 1.930277, 18.228337], [2.795852, 2.111089, -0.016522], [0.128661, 5.961626, 12.041234], [0.178186, 6.034548, 15.150589], [0.134053, 5.972296, 18.270998], [2.928001, 6.183433, 12.105354], [2.955095, 6.214567, 15.150589], [2.927332, 6.185788, 18.204576], [2.895993, 5.981033, -0.050695], [0.251546, 9.909506, 12.117138], [0.267901, 9.933822, 15.150589], [0.25991, 9.918585, 18.247642], [2.79856, 10.000674, 12.148814], [2.762868, 10.001197, 15.150589], [2.759545, 10.022395, 18.223151], [2.80023, 10.012042, -0.102149], [1.509479, 11.979579, 10.535938], [1.499552, 11.902929, 13.607262], [1.496643, 11.895743, 16.6919], [1.498439, 11.924247, 19.777305], [1.533323, 3.844276, 13.592296], [1.51608, 3.839266, 16.6919], [1.588323, 3.882749, 19.9071], [4.26908, 4.018681, 10.318694], [4.382093, 3.984601, 13.589438], [4.388264, 4.003442, 16.6919], [4.260222, 4.028748, 19.987066], [-1.145723, 8.021938, 13.611721], [-1.148727, 8.047197, 16.6919], [-1.190378, 7.973151, 19.769813], [1.395753, 8.08128, 10.545316], [1.407669, 8.161137, 13.614652], [1.41613, 8.174934, 16.6919], [1.413635, 8.130909, 19.764305], [-1.318335, 11.867773, 13.626437], [-1.32571, 11.837981, 16.6919], [-1.297409, 11.89873, 19.749939], [3.04057, 4.083367, 12.008559], [3.014321, 4.076868, 15.150589], [3.038243, 4.076795, 18.285071], [0.018209, 7.919289, 12.063669], [0.037751, 7.971563, 15.150589], [0.024249, 7.93044, 18.250462], [-0.000845, 7.912254, -0.015649], [1.34983, 1.861497, 10.551565], [1.299321, 1.82594, 13.622084], [1.286991, 1.794256, 16.6919], [1.339694, 1.861568, 19.763382], [1.608561, 10.058876, 13.629387], [1.618131, 10.065488, 16.6919], [1.607082, 10.05673, 19.743238], [4.315586, 0.976063, 12.093275], [4.284586, 0.932872, 15.150589], [4.30362, 0.942887, 18.228737], [-1.352942, 10.861003, 12.095118], [-1.372391, 10.835521, 15.150589], [-1.368689, 10.84379, 18.237546], [-1.353371, 10.875413, -0.043715], [0.062217, 4.936995, 10.494265], [0.09543, 5.004227, 13.614185], [0.096041, 5.022898, 16.6919], [0.058381, 4.942489, 19.821486], [2.994842, 7.214117, 13.616964], [3.00054, 7.216383, 16.6919], [2.967861, 7.105207, 19.791459]]}}, "run_times": ["r²SCAN relaxation of a strained layer in the DFT code, 2 runs (20 atoms): 24 to 58 s each on 16 vCPUs (AMD EPYC, Intel Xeon).", "r²SCAN bands and permittivity of a strained layer in the DFT code, 2 runs (20 atoms): 86 to 90 s each on 16 vCPUs (AMD EPYC).", "r²SCAN, HSE06, dielectric-dependent hybrid and spin–orbit levels of a strained layer in the DFT code, 2 runs (20 atoms): 74 to 208 s each on 16 vCPUs (AMD EPYC, Intel Xeon).", "r²SCAN relaxation of the superlattice (140 atoms): 171 s on 16 vCPUs (Intel Xeon)."]}